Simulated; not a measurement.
{"what": "The passage of one Re atom through monolayer 1T-TiS₂ with no defect.", "series": ["Metals through monolayer 1T-TiS₂ with no defect (the metal changes)", "Re through openings in monolayer 1T-TiS₂ (the opening changes)", "Re through sheets with no defect (the sheet changes)"], "method": "Plane-wave PAW DFT in our DFT code, with a smooth cutoff about 420 eV, Gaussian smearing of 0.05 eV, a dipole correction and a search for lower electronic states at each minimum and top. Structures, and every value that names no other method, are from r²SCAN+rVV10 on a shifted 2×2 k-mesh, at its own lattice constant. The values of HSE06+rVV10, rev-vdW-DF2, RPBE are single points at those structures, and not their own minima or saddles. HSE06's rVV10 has our DFT code's own fitted damping. RPBE has no dispersion. Each value under energies includes the change that r²SCAN+rVV10 gave on a shifted 4×4 k-mesh. The periodic cell is neutral, with one guest, and the sheet free-standing, with no substrate, metal film or field. Energies are static, with no zero-point or thermal terms, and with collinear spin and no spin–orbit coupling.", "search": "The learned potential PET-MAD-S 1.6 proposed the structures: it dropped the atom on up to ten spots of each face (or of one, where they're alike) and put it at 16 random places in the sheet, all within 2.3 Å of the cell's middle, and relaxed 5 ways through, of which 3 had their minima relaxed in DFT. The minima and tops given here were then relaxed in r²SCAN+rVV10, with every atom free and the cell fixed, the tops by a climbing elastic band. The atom was also dropped on any of the usual sites that those lacked in r²SCAN+rVV10 itself. The path is the lowest over all those hops, which may be joined through copies by symmetry. Hops that looked far lower than the highest weren't climbed. No path was tried on which the atom stays behind in place of one of the sheet's, so a lower route may exist.", "lab_check": "The barriers are unchecked, as we found no measured one for a metal's passage through a known opening. Against related measurements, mostly on supported sheets or bulk crystals, r²SCAN+rVV10 missed two of our marks. Taking a top under the free atom's energy plus 0.3 eV as passable, it gave 4 of 5 reported outcomes (3 of them inferred with DFT's help), but not the only one that was blocked, Au at bilayer silica. For K on graphene it gave a binding 46% (0.46 eV) stronger, and a height just over 7% lower, than those on graphite, against marks of 25% and 7%. It met our marks on 6 bond lengths in graphene's holes (1.2% off on average; 4 are EXAFS fits of N-doped carbon powders) and on adatoms' sites and magnetism (5 of 6 right, but not Co's site).", "known_errors": "The search can miss a lower path or minimum. A second one, with other random starts and twice the effort, moved 5 of 58 random cases' barriers by over 0.1 eV: one down by 0.4 eV (53%), and four up by 8 to 14%. Another learned potential led DFT to a barrier over 0.1 eV lower in 2 of 27 (by 4 to 5%), and to such a deeper minimum in 1 of 28 (by 7% of its binding). Cells about twice as large moved 10 barriers by 0.05 eV on average (1.5% of their mean, but 45% of the smallest), and their binding energies by up to 7%, though the cases that depend most on the k-mesh weren't among them. In 4 cases VASP, on the same structures, differed by up to 0.02 eV in the barrier (at most 8%) and up to 0.13 eV in the binding energy (29% of that one).", "definitions": "A minimum counts if the guest has pulled none of the sheet's atoms from its place, or else only where no other was found. A landing is the lowest such one that an atom dropped from that side relaxed into, which can lie within the sheet, or at which the proposed paths stopped at over 1.9 Å from the middle on that side, if the way from there has the same top. A barrier is the path's top over that landing, so it leaves out the energy to get away again afterwards. The binding energy is the free atom's and the empty sheet's, less that of the deepest minimum that counts, which needn't lie on the path. A height is over the sheet's middle plane, as that lies about the atom. The solid metal is hcp Re.", "empty_sheet": {"cell": "Ti16S32", "unstrained_lattice_constant_A": 3.411, "faces_are_alike": true, "widest_straight_channel_radius_to_the_nuclei_A": 1.14, "cell_moment_muB": {"r²SCAN+rVV10": 0.0, "HSE06+rVV10": 0.0, "rev-vdW-DF2": 0.0, "RPBE": 0.0}, "work_function_of_the_upper_face_eV": 5.98}, "free_atom_moment_muB": {"r²SCAN+rVV10": 5.0, "HSE06+rVV10": 5.0, "rev-vdW-DF2": 5.0, "RPBE": 5.0}, "outcome": "A trap lies on the path, out of which the atom has to climb about 1.1 eV in r²SCAN+rVV10, more than the barrier from above.", "energies": {"barrier_from_above_eV": {"r²SCAN+rVV10": 0.87, "HSE06+rVV10": 0.61, "rev-vdW-DF2": 0.72, "RPBE": 0.65}, "binding_energy_eV": {"r²SCAN+rVV10": 5.82, "HSE06+rVV10": 5.3, "rev-vdW-DF2": 6.25, "RPBE": 5.32}, "top_over_the_free_atom_eV": {"r²SCAN+rVV10": -3.99, "HSE06+rVV10": -3.68, "rev-vdW-DF2": -4.56, "RPBE": -3.66}, "top_over_the_deepest_minimum_eV": {"r²SCAN+rVV10": 1.83, "HSE06+rVV10": 1.61, "rev-vdW-DF2": 1.69, "RPBE": 1.66}, "deepest_minimum_over_the_solid_metal_eV": {"r²SCAN+rVV10": 2.14}, "top_over_the_solid_metal_eV": {"r²SCAN+rVV10": 3.97}}, "agreement": {"barrier_from_above": "The 4 functionals span 0.26 eV (30% of r²SCAN+rVV10's value), and agree on the sign.", "binding_energy": "The 4 functionals span 0.95 eV (16% of r²SCAN+rVV10's value), and agree on the sign.", "top_over_the_free_atom": "The 4 functionals span 0.90 eV (23% of r²SCAN+rVV10's value), and agree on the sign."}, "landing_from_above": {"height_A": 1.97, "nearest_neighbours_A": {"S": [2.22, 2.22, 2.23], "Ti": [2.72, 2.72, 2.72]}, "guest_hirshfeld_moment_muB": 0.44, "guest_bader_charge_e": 0.56, "largest_move_of_a_sheet_atom_A": 0.29, "cell_moment_muB": {"r²SCAN+rVV10": 0.98, "HSE06+rVV10": 1.0, "rev-vdW-DF2": 0.66, "RPBE": 0.83}, "work_function_of_the_upper_face_eV": 5.38}, "deepest_minimum": {"height_A": -1.05, "nearest_neighbours_A": {"S": [2.3, 2.3, 2.33, 2.44, 2.6], "Ti": [2.49, 2.83, 2.83]}, "guest_hirshfeld_moment_muB": 0.01, "guest_bader_charge_e": 0.75, "sheet_bonds_opened": ["S–Ti from 2.42 to 3.87 Å", "S–Ti from 2.45 to 3.87 Å"], "largest_move_of_a_sheet_atom_A": 1.17, "cell_moment_muB": {"r²SCAN+rVV10": 0.91, "HSE06+rVV10": 1.0, "rev-vdW-DF2": 0.0, "RPBE": 0.0}, "work_function_of_the_upper_face_eV": 5.5}, "top_of_the_path": {"height_A": 0.28, "nearest_neighbours_A": {"S": [2.29, 2.42, 2.42, 2.48, 2.61], "Ti": [2.55, 2.56, 2.84, 2.96]}, "guest_hirshfeld_moment_muB": 0.03, "guest_bader_charge_e": 0.71, "sheet_bonds_opened": ["S–Ti from 2.42 to 3.90 Å", "S–Ti from 2.45 to 3.72 Å", "S–Ti from 2.42 to 3.70 Å", "S–Ti from 2.45 to 3.25 Å"], "largest_move_of_a_sheet_atom_A": 1.0, "cell_moment_muB": {"r²SCAN+rVV10": 1.0, "HSE06+rVV10": 1.0, "rev-vdW-DF2": 0.77, "RPBE": 0.93}, "work_function_of_the_upper_face_eV": 5.7, "energy_of_bending_the_sheet_alone_eV": 4.81}, "path": {"about": "From above to below, in r²SCAN+rVV10, without the finer mesh. Energies count from the landing from above, and the images' include the smearing's entropy.", "steps": [{"minimum_eV": 0.0, "height_A": 1.97, "nearest_neighbours_A": {"S": [2.22, 2.22, 2.23], "Ti": [2.72, 2.72, 2.72]}}, {"hop": "climbed", "top_eV": 0.25, "images_height_A": [1.97, 1.93, 1.82, 1.92, 1.07], "images_eV": [0.0, 0.14, 0.26, 0.22, -0.26], "images_cell_moment_muB": [1.0, 1.0, 1.0, 1.0, 1.0]}, {"minimum_eV": -0.26, "height_A": 1.07, "nearest_neighbours_A": {"S": [2.09, 2.34, 2.34, 2.52], "Ti": [2.63, 2.63, 3.0]}}, {"hop": "climbed", "top_eV": 0.89, "images_height_A": [1.07, 0.99, 0.55, 0.28, 0.06, -0.24, -0.56, -0.79, -1.04], "images_eV": [-0.26, -0.18, 0.68, 0.89, 0.88, 0.88, 0.55, 0.77, -0.42], "images_cell_moment_muB": [1.0, 1.0, 1.0, 1.0, 0.7, 1.0, 1.0, 1.0, 1.0], "its_dips_relaxed": [{"minimum_eV": 0.54, "height_A": -0.56, "nearest_neighbours_A": {"S": [2.21, 2.33, 2.41, 2.44, 2.49], "Ti": [2.65, 2.67, 2.85, 3.1]}}]}, {"minimum_eV": -0.42, "height_A": -1.04, "nearest_neighbours_A": {"S": [2.15, 2.38, 2.38, 2.46], "Ti": [2.58, 2.58, 3.06, 3.12]}}, {"hop": "climbed", "top_eV": 0.25, "images_height_A": [-1.04, -1.07, -1.9, -1.83, -1.97], "images_eV": [-0.42, -0.25, 0.23, 0.26, 0.0], "images_cell_moment_muB": [1.0, 1.0, 1.0, 1.0, 1.0]}, {"minimum_eV": 0.0, "height_A": -1.97, "nearest_neighbours_A": {"S": [2.22, 2.22, 2.23], "Ti": [2.72, 2.72, 2.72]}}], "higher_paths_tops_eV": [0.96, 1.07]}, "structures": {"about": "Cartesian positions in Å, from r²SCAN+rVV10, of the guest and of 24 of the sheet's atoms about its way.", "cell": [[13.645, 0.0, 0.0], [-6.822, 11.817, 0.0], [0.0, 0.0, 17.0]], "empty": ["Ti -0.84 1.50 0.00", "S 0.86 0.50 1.41", "S -0.86 -0.50 -1.41", "S -0.86 3.44 1.41", "S -2.55 2.47 -1.41", "Ti 0.84 -1.50 0.00", "S 2.55 -2.47 1.41", "S 0.86 -3.44 -1.41", "Ti 2.54 1.45 0.00", "S 4.26 0.49 1.41", "S 2.56 -0.49 -1.41", "Ti 0.87 4.46 0.00", "S 2.56 3.45 1.41", "S 0.85 2.45 -1.41", "Ti 4.28 -1.45 0.00", "S 4.27 2.47 -1.41", "S -4.27 -2.47 1.41", "Ti -4.28 1.45 0.00", "S -2.56 0.49 1.41", "S -4.26 -0.49 -1.41", "Ti -0.87 -4.46 0.00", "Ti -2.54 -1.45 0.00", "S -0.85 -2.45 1.41", "S -2.56 -3.45 -1.41"], "landing_from_above": ["Re -0.84 -0.50 2.04", "Ti -0.85 1.42 0.10", "S 1.03 0.61 1.59", "S -0.85 -0.49 -1.41", "S -0.86 3.46 1.42", "S -2.52 2.43 -1.38", "Ti 0.81 -1.45 0.09", "S 2.56 -2.46 1.43", "S 0.84 -3.40 -1.37", "Ti 2.63 1.53 -0.12", "S 4.28 0.51 1.38", "S 2.51 -0.51 -1.37", "Ti 0.85 4.43 -0.02", "S 2.58 3.46 1.38", "S 0.82 2.43 -1.38", "Ti 4.26 -1.47 -0.02", "S 4.27 2.47 -1.48", "S -4.28 -2.47 1.42", "Ti -4.34 1.51 -0.13", "S -2.73 0.59 1.59", "S -4.22 -0.51 -1.38", "Ti -0.86 -4.53 -0.12", "Ti -2.51 -1.45 0.10", "S -0.86 -2.67 1.59", "S -2.55 -3.40 -1.38"], "deepest_minimum": ["Re 0.86 -0.50 -0.94", "Ti -1.02 1.46 -0.14", "S 0.85 0.45 1.19", "S -1.30 -0.40 -1.73", "S -0.84 3.42 1.29", "S -2.68 2.52 -1.51", "Ti 0.85 -1.96 1.08", "S 2.94 -2.56 1.77", "S 0.85 -2.95 -1.01", "Ti 2.72 1.46 -0.14", "S 4.28 0.50 1.38", "S 3.01 -0.40 -1.74", "Ti 0.85 4.52 -0.07", "S 2.54 3.41 1.29", "S 0.86 2.02 -1.58", "Ti 4.24 -1.46 0.02", "S 4.39 2.53 -1.50", "S -4.34 -2.50 1.34", "Ti -4.33 1.52 -0.01", "S -2.57 0.50 1.38", "S -4.30 -0.46 -1.42", "Ti -1.01 -4.48 0.13", "Ti -2.55 -1.45 0.02", "S -1.24 -2.56 1.76", "S -2.51 -3.46 -1.40"], "top_of_the_path": ["Re 0.09 -0.05 0.41", "Ti -1.22 1.85 -0.69", "S 1.05 0.82 2.31", "S -1.02 -0.29 -1.79", "S -0.98 3.42 1.13", "S -2.93 2.69 -1.87", "Ti 1.11 -2.38 0.40", "S 2.87 -2.80 1.76", "S 0.90 -3.56 -1.52", "Ti 2.52 1.41 0.68", "S 4.42 0.40 1.75", "S 2.14 -0.57 -0.75", "Ti 0.84 4.49 -0.01", "S 2.51 3.66 1.61", "S 1.02 2.31 -1.15", "Ti 4.33 -1.58 0.31", "S 4.16 2.33 -1.12", "S -4.15 -2.41 1.26", "Ti -4.38 1.51 -0.18", "S -2.34 0.66 1.08", "S -4.38 -0.44 -1.56", "Ti -0.92 -4.69 -0.34", "Ti -2.45 -1.35 -0.35", "S -0.87 -1.99 1.47", "S -2.52 -3.45 -1.57"]}, "run_times": ["relaxation with r²SCAN+rVV10 in our DFT code (3 atoms): 6 s on 8 vCPUs (AMD EPYC).", "starting structures, relaxed by the learned potential PET-MAD-S 1.6 (48 atoms): 31 s on 4 vCPUs (AMD EPYC).", "r²SCAN+rVV10 relaxations in our DFT code, with searches for lower electronic states, 18 runs (48 to 49 atoms): 81 to 2,075 s each on 16 vCPUs (AMD EPYC, Intel Xeon).", "a search for resting places and paths, by the learned potential PET-MAD-S 1.6 (49 atoms): 824 s on 8 vCPUs (AMD EPYC).", "r²SCAN+rVV10 climbing elastic band in our DFT code, with a search for lower electronic states at its top, 9 runs (49 atoms): 822 to 3,863 s each on 16 vCPUs (AMD EPYC, Intel Xeon).", "single points in our DFT code, with searches for lower electronic states, by r²SCAN+rVV10, rev-vdW-DF2, RPBE, 5 runs (1 to 49 atoms): 47 to 971 s each on 16 vCPUs (AMD EPYC, Intel Xeon).", "HSE06+rVV10 single point in our DFT code, started from r²SCAN+rVV10's, with searches for lower electronic states, 3 runs (49 atoms): 45 to 70 s each on one H100.", "single points in our DFT code, with searches for lower electronic states, by r²SCAN+rVV10 (48 atoms): 151 s on 16 vCPUs (AMD EPYC).", "HSE06+rVV10 single point in our DFT code, started from r²SCAN+rVV10's, with searches for lower electronic states, 2 runs (1 to 48 atoms): 14 to 33 s each on one H200.", "r²SCAN+rVV10 relaxation of the solid metal in our DFT code (2 atoms): 32 s on 8 vCPUs (AMD EPYC)."]}